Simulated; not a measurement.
{"formula": "Y2CuAl3", "space_group": "Cm", "property": "plasma frequency and Fermi velocity", "method": {"name": "r²SCAN", "program": "The DFT code and BoltzTraP2 26.3.1", "known_error": "In our tests on 28 metals, its plasma frequencies missed the measured ones by 13% in the median and were mostly too high, most of all in the magnets Fe and FeSn, at 1.7 and 2.6 times the measured."}, "notes": ["BoltzTraP2 interpolated the bands from 485 irreducible k-points. The sums over the Fermi surface are at 300 K, without spin–orbit coupling. The plasma frequency is Drude's, unscreened. All electrons are taken to have one mean free path λ, which isn't calculated. Correlations that make electrons heavier are left out.", "These are the figures of the magnetic order that is given, and can change much with that order."], "caution": "The crystal's structure or ground state is in some doubt; see the notes after the results.", "values": {"plasma_frequency_eV": 3.28, "rms_fermi_velocity_1e5_m_per_s": 4.15, "resistivity_times_mean_free_path_1e-16_ohm_m2": 20.6, "lowest_plasma_frequency_eV": 3.02, "highest_plasma_frequency_eV": 3.65, "resistivity_times_mean_free_path_along_best_axis_1e-16_ohm_m2": 16.4, "resistivity_times_mean_free_path_along_worst_axis_1e-16_ohm_m2": 23.9, "spin_polarisation_of_current_percent": 25}, "structure": {"cell": {"a": 10.401, "b": 4.444, "c": 7.177, "beta": 132.79}, "sites": [["Y", "2a", 0, 0, 0], ["Y", "2a", 0.0795, 0, 0.5789], ["Cu", "2a", 0.3687, 0, 0.5592], ["Al", "2a", 0.374, 0, 0.1804], ["Al", "2a", 0.6868, 0, 0.9732], ["Al", "2a", 0.7107, 0, 0.4053]], "relaxed_in": "r²SCAN", "starting_structure": "a calculated one from the Alexandria database"}, "ground_state": {"method": "r²SCAN", "program": "dft", "energy_above_hull_meV_per_atom": 32, "magnetic_order": "ferromagnetic"}, "notes_on_the_results": {"notes": ["The plasma frequency is 3.65 eV at 11° from the normal to the bc plane, 3.12 along b and 3.02 at 11° from c, with a root mean square of 3.28.", "The resistivity times λ is 16.4 × 10⁻¹⁶ Ω m² at 13° from the normal to the bc plane, 23.4 along b and 23.9 at 13° from c, with a harmonic mean of 20.6.", "The mean plasma frequency is 2.59 eV for the majority spin and 2.01 eV for the minority spin, which add in squares. In these sums the two spins have 0.33 and 0.16 states per eV and atom, with root-mean-square velocities of 3.98 and 4.49 × 10⁵ m/s. With one relaxation time, the current's spin polarisation is 25%, in favour of the majority spin.", "The remaining notes are on the crystal's structure and ground state.", "Learned potentials relaxed some other structures of this formula and put them higher, and DFT didn't calculate them, so one may still be lower.", "DFT often gives a metal weak moments that the real one lacks, so this one's may not be real."]}, "run_times": {"this_property": ["r²SCAN single point with band energies, 3 runs (6 atoms, 768 k-points, spin-polarised): from 28 s (bands at 163 k-points) to 35 s (bands at 320 k-points) on 16 vCPUs (AMD EPYC), summing to 94 s.", "BoltzTraP2, band interpolation and Boltzmann transport, 2 runs (6 atoms, 9 bands): 7 s (163 irreducible k-points) and 7 s (485 irreducible k-points) on 4 vCPUs (AMD EPYC).", "Together these used 26 vCPU-minutes."]}}